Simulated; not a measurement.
{"formula": "Ca4TbO(BO3)3", "space_group": "Cm", "property": "electric field gradients and quadrupole couplings", "method": {"name": "r²SCAN", "program": "our DFT code", "known_error": "In our tests on 74 crystals, 83 quadrupole couplings of various elements lay typically 10% from the measured ones, and within 25% four times in five, though small ones can be far off."}, "notes": ["The gradients are for atoms at rest. Vzz is the tensor's principal value of largest size. A coupling is the size of eQVzz/h, for the isotope's tabulated quadrupole moment Q (Stone, IAEA, INDC(NDS)-0833, 2021). A site's number counts its element's sites in the structure's order.", "Any hyperfine field from the 4f moments of Tb is left out.", "The remaining notes are on the crystal's structure and ground state.", "Tb is calculated as trivalent, with its 4f electrons held in the core, so their moment and levels are left out. Its PAW file is pslibrary's, regenerated with an added f projector that was set by agreement with VASP.", "Tb's filled 4f level can really lie above the anions' bands, and narrow the gap greatly.", "The gap in r²SCAN is usually too narrow, unless a real 4f level lies inside it."], "caution": "Some of these results are doubtful; see the notes after them.", "structure": {"cell": {"a": 8.064, "b": 15.968, "c": 3.536, "beta": 101.28}, "sites": [["Ca", "4b", 0, 0.1122, 0], ["Ca", "4b", 0.1215, 0.3171, 0.3268], ["Tb", "2a", 0.3605, 0, 0.6739], ["B", "2a", 0.7324, 0, 0.3723], ["B", "4b", 0.309, 0.1938, 0.7545], ["O", "2a", 0.1879, 0, 0.0945], ["O", "2a", 0.5581, 0, 0.2757], ["O", "4b", 0.1508, 0.1722, 0.5574], ["O", "4b", 0.3188, 0.4252, 0.4205], ["O", "4b", 0.3298, 0.2683, 0.9521], ["O", "4b", 0.4458, 0.1414, 0.75]], "relaxed_in": "r²SCAN", "starting_structure": "a calculated one from the Open Quantum Materials Database"}, "values": {"sites": {"Ca1": {"Vzz_1e21_V_per_m2": 2.56, "asymmetry": 0.26, "isotope": "43Ca", "quadrupole_coupling_size_MHz": 2.53, "highest_NQR_line_MHz": 0.538}, "Ca2": {"Vzz_1e21_V_per_m2": 1.02, "asymmetry": 0.94, "isotope": "43Ca", "quadrupole_coupling_size_MHz": 1.01, "highest_NQR_line_MHz": 0.195}, "Tb": {"Vzz_1e21_V_per_m2": null}, "B1": {"Vzz_1e21_V_per_m2": 2.76, "asymmetry": 0.03, "Vzz_axis": "along c", "isotope": "11B", "quadrupole_coupling_size_MHz": 2.71, "highest_NQR_line_MHz": 1.36}, "B2": {"Vzz_1e21_V_per_m2": 2.69, "asymmetry": 0.1, "Vzz_axis": "at 90° to its shortest bond (to O)", "isotope": "11B", "quadrupole_coupling_size_MHz": 2.64, "highest_NQR_line_MHz": 1.32}, "O1": {"Vzz_1e21_V_per_m2": -0.69, "asymmetry": 0.97, "isotope": "17O", "quadrupole_coupling_size_MHz": 0.428, "highest_NQR_line_MHz": 0.114}, "O2": {"Vzz_1e21_V_per_m2": -5.88, "asymmetry": 0.75, "isotope": "17O", "quadrupole_coupling_size_MHz": 3.64, "highest_NQR_line_MHz": 1.0}, "O3": {"Vzz_1e21_V_per_m2": -5.75, "asymmetry": 0.58, "isotope": "17O", "quadrupole_coupling_size_MHz": 3.56, "highest_NQR_line_MHz": 1.01}, "O4": {"Vzz_1e21_V_per_m2": -5.94, "asymmetry": 0.58, "isotope": "17O", "quadrupole_coupling_size_MHz": 3.67, "highest_NQR_line_MHz": 1.04}, "O5": {"Vzz_1e21_V_per_m2": -5.2, "asymmetry": 0.65, "isotope": "17O", "quadrupole_coupling_size_MHz": 3.22, "highest_NQR_line_MHz": 0.901}, "O6": {"Vzz_1e21_V_per_m2": -5.06, "asymmetry": 0.96, "isotope": "17O", "quadrupole_coupling_size_MHz": 3.13, "highest_NQR_line_MHz": 0.833}}}, "ground_state": {"method": "r²SCAN", "program": "our DFT code", "energy_above_hull_meV_per_atom": 2, "magnetic_order_without_4f_moments": "none"}, "notes_on_the_results": {"notes": ["In 10²¹ V/m², Vzz comes out as −18.1 (asymmetry 0.51) at Tb. That isn't given as a value, since the 4f electrons are frozen as a round shell, which leaves out their own gradient.", "By Löwdin's projections, B1's p orbital along the axis of Vzz holds 0.55 electrons, and the two across it 0.65 each on average; B2's p orbital along the axis of Vzz holds 0.56 electrons, and the two across it 0.65 each on average. These counts move charge from anions to cations, so they compare only between sites with like neighbours, and to about 0.03 electron. In our tests an imbalance of under 0.2 electron followed the gradient poorly.", "Where the asymmetry is near 1, Vzz's sign and axis say little."]}, "run_times": {"this_property": ["Our DFT code, r²SCAN single point with electric field gradients (18 atoms, 192 k-points): 12 s on 16 vCPUs (AMD EPYC).", "Our DFT code, r²SCAN single point (18 atoms, 192 k-points): 16 s on 16 vCPUs (AMD EPYC).", "Together these used 7.5 vCPU-minutes."]}}